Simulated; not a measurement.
{"formula": "Y2TiO5", "space_group": "Pnma", "property": "point defect", "of": {"defect": "interstitial H"}, "method": {"name": "HSE06 supercell at one k-point, with the atoms held where r²SCAN left them after a search in PBEsol, and corrected for its size", "program": "VASP 6.6.1, with our DFT code for the band gap and the permittivities, and pydefect 0.10.1 for the correction", "known_error": "Hydrogen's levels were 0.09 eV from measured ones on average in eight semiconductors, though in wide gaps it came out deep where a shallow state is also seen."}, "notes": ["Charges from +1 to −1 were calculated, in a supercell of 96 atoms whose images lie 10.3 Å apart. There, at one mean-value k-point, away from Γ, VASP relaxed eleven defect structures with PBEsol, and then, with r²SCAN, the best at each charge that the defect held. A relaxation stops, often at its first step in the second functional, once it is predicted to gain under 4 meV more in the first or 8 meV in the second, and that gain is counted. One that runs out of steps may have up to 50 meV left. The size correction (after Kumagai and Oba) uses a static permittivity of 12.9 to 17.0 by axis.", "Only its likeliest places were calculated, so a lower one may have been missed. Only the nearest neighbours are listed, so longer bonds may be left out.", "In such a compound of Ti, HSE06's gap may be too wide as well as too narrow, and the levels' depths err with it.", "The remaining notes are on the crystal's structure and ground state.", "In a wide-gap oxide of Ti, V, Nb, Ta, Mo or W, the gap in r²SCAN is typically 0 to 15% below the measured edge of absorption, by our tests."], "structure": {"cell": {"a": 10.34, "b": 3.687, "c": 11.242}, "sites": [["Y", "4c", 0.1158, 0.25, 0.2232], ["Y", "4c", 0.1363, 0.25, 0.5563], ["Ti", "4c", 0.1735, 0.25, 0.8809], ["O", "4c", 0.0063, 0.25, 0.846], ["O", "4c", 0.2248, 0.25, 0.0429], ["O", "4c", 0.256, 0.25, 0.7299], ["O", "4c", 0.2653, 0.25, 0.3836], ["O", "4c", 0.4944, 0.25, 0.1052]], "relaxed_in": "r²SCAN", "starting_structure": "a calculated one from the Materials Project"}, "values": {"host_band_gap_eV": 5.19, "stable_charges": [1, -1], "transition_levels": [{"charges": "+1/-1", "above_valence_band_eV": 3.76, "below_conduction_band_eV": 1.43}]}, "ground_state": {"method": "r²SCAN", "program": "our DFT code", "energy_above_hull_meV_per_atom": 0, "magnetic_order": "none"}, "notes_on_the_results": {"notes": ["VASP then ran HSE06 on four of the defect's structures and on the perfect cell, with the atoms held. Those are the states that were stable in r²SCAN or might become so, and the hybrid hasn't tested any other charge. The valence-band top is the perfect cell's highest level, moved by r²SCAN's step from its k-point to the true top, and the gap of 5.2 eV is HSE06's by our DFT code.", "As the Fermi level rises through the gap, the defect's charge goes from +1 to −1. (+1/−1) lies 3.76 eV above the valence-band top and 1.43 eV below the conduction-band bottom. It takes more than one electron at once (negative U), and there the charge 0 lies 0.74 eV higher.", "Counting from the valence-band top, the study from r²SCAN's energies, in the same gap, has (+1/−1) at 3.62 eV.", "At a charge of +1, it has 1 O at 0.99 Å. At a charge of −1, it has 1 Ti at 2.05 Å, 6 O at 2.42 Å and 5 Y at 2.48 to 2.64 Å."]}, "run_times": {"this_property": ["Our DFT code, r²SCAN single point (32 atoms, 24 k-points): 18 s on 4 vCPUs (AMD EPYC).", "Our DFT code, HSE06 single point with band energies (32 atoms, 12 k-points, bands at 3 k-points): 1.8 min on 16 vCPUs (AMD EPYC).", "Our DFT code, r²SCAN single point with band energies (32 atoms, 48 k-points, bands at 4 k-points): 40 s on 4 vCPUs (AMD EPYC).", "Our DFT code, r²SCAN DFPT Γ-point phonons, permittivity and Born charges with their ground state (32 atoms, 24 k-points, further k-points of its own for the field's response): 83 s on 16 vCPUs (AMD EPYC).", "pydefect, finite-size charge corrections, 16 runs: 2 to 5 s each on 4 vCPUs, summing to 44 s.", "Its runs, timed or not, include those on the perfect crystal, and the semilocal search for the defect's structures."]}}